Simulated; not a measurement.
{"formula": "NbPtGa", "space_group": "P6_3/mmc", "property": "Bader charges", "method": {"name": "r²SCAN, with Bader's analysis of the density", "program": "our DFT code", "known_error": "In our tests on over 100 crystals, our DFT code's and VASP's mean charges of an element differed by 0.01 e in the median, and by about 0.3 e at most, in perchlorates, where our DFT code's match a calculation with all the electrons."}, "notes": ["A Bader charge is not an oxidation state: in a salt it's usually smaller, and in an alloy it also counts how the atoms share the space.", "Our own script averages the atoms' charges, and gives any maximum of the density on a bond between two like atoms of a non-metal or metalloid to those atoms.", "Electrons between the atoms, as in an electride, count as an atom's unless the density has a maximum there.", "The values leave out spin–orbit coupling."], "structure": {"cell": {"a": 4.43, "c": 5.569}, "sites": [["Nb", "2a", 0, 0, 0], ["Pt", "2c", "1/3", "2/3", 0.25], ["Ga", "2d", "1/3", "2/3", 0.75]], "relaxed_in": "r²SCAN", "starting_structure": "a calculated one from the Alexandria database"}, "values": {"mean_charges_e": {"Nb": 1.17, "Pt": -1.44, "Ga": 0.26}, "mean_basin_volumes_Å3": {"Nb": 13.8, "Pt": 20.9, "Ga": 12.7}}, "ground_state": {"method": "r²SCAN", "program": "our DFT code", "energy_above_hull_meV_per_atom": 84, "magnetic_order": "none"}, "notes_on_the_results": {"notes": ["The remaining notes are on the crystal's structure and ground state.", "The crystal lies 84 meV per atom above another structure of this formula, one from Alexandria in space group F-43m."]}, "run_times": {"this_property": ["Our DFT code, r²SCAN single point with Bader charges (6 atoms, 1,089 k-points): 13 s on 4 vCPUs (AMD EPYC)."]}}